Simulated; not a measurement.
{"formula": "CaRhIn4", "space_group": "Pmma", "property": "optical response and colour of a metal", "method": {"name": "r²SCAN", "program": "dft", "known_error": "In our tests on 21 metals, its reflectance near 633 nm missed the measured one by 4 percentage points in the median, but by 19 to 28 in copper, TiN and AuAl₂, and in an earlier test by 38 in VN."}, "notes": ["The spectrum is that of independent particles, without local fields or spin–orbit coupling. The free electrons' damping isn't calculated, but taken as 0.1 eV. The transitions between bands are smeared by 0.1 eV, and their lifetimes, which would smooth peaks and dips, are left out.", "A reflectance is a flat surface's at normal incidence, and the colour is that of its mirror reflection in daylight. They and ε are means over polarisations. The film is free-standing and has that mean ε, and the sunlight is AM1.5G. The sphere is far smaller than the wavelength, and a value for a range is a mean over photon energy.", "The lowest plasmon is taken as the first energy at which ε₁ rises through zero with an ε₂ under 2, or under 5 if that zero is sharp. The strongest peak of energy loss can lie far higher. Over 8 eV ε₁ often grazes zero, so the plasmon can be many eV wide, and another zero could have counted. Its energy hasn't been tested against measurement."], "values": {"unscreened_plasma_energy_of_free_electrons_eV": 3.67, "least_unscreened_plasma_energy_over_polarisations_eV": 3.1, "polarisation_of_plasmon_and_onset": "along b", "lowest_plasmon_eV": 12.33, "interband_onset_eV": null, "reflectance_percent": {"450 nm": 62, "550 nm": 66, "633 nm": 65, "650 nm": 65}, "permittivity_at_633_nm": {"ε1": -5.3, "ε2": 35}, "interband_ε2": {"0.5 eV": 36, "0.75 eV": 22, "1 eV": 21, "1.25 eV": 25, "1.5 eV": 43, "2 eV": 34, "3 eV": 13, "5 eV": 6.4}, "plasmonic_quality_−ε1/ε2_at_633_nm": 0.15, "colour_CIELAB": {"L*": 84, "a*": -1, "b*": 3, "C*": 3}, "sunlight_absorbed_by_an_opaque_piece_percent": 40, "daylight_through_a_10_nm_film_percent": 15, "width_of_hyperbolic_range_eV": 0.0, "absorption_of_a_small_sphere_in_water_um2_per_um3": {"400 to 700 nm": 13, "700 to 1350 nm": 3.1}, "mean_interband_ε2_from_800_to_2500_nm": 27}, "structure": {"cell": {"a": 8.681, "b": 4.263, "c": 7.467}, "sites": [["Ca", "2e", 0.25, 0, 0.3991], ["Rh", "2e", 0.25, 0, 0.8072], ["In", "2a", 0, 0, 0], ["In", "2f", 0.25, 0.5, 0.0654], ["In", "4j", 0.0654, 0.5, 0.6863]], "relaxed_in": "r²SCAN", "starting_structure": "a calculated one from the Materials Project"}, "ground_state": {"method": "r²SCAN", "program": "dft", "energy_above_hull_meV_per_atom": 0, "magnetic_order": "none"}, "notes_on_the_results": {"notes": ["The free electrons' plasma energy is 3.67 eV (3.1 along a, 4.4 along b and 3.3 along c). The plasmon is given for light polarised along b, where the crystal conducts best. That polarisation's ε₁ first rises through zero at 0.91 eV, but with an ε₂ of 20 that is too damped to count as a plasmon. The lowest zero that is sharp, or has little loss, is the plasmon at 12.33 eV.", "Up to 8 eV, the mean ε₂ of the transitions between bands has local peaks of 37 at 0.5 eV and 46 at 1.6 eV. For light polarised along b, the ε₂ of the transitions between bands is already over 1 at 0.3 eV, the lowest energy that is looked at, so no onset is given. A clear window, in which it stays under 1 just above the plasmon, is looked for only where the plasmon lies under 5 eV.", "At 633 nm, depending on the polarisation, it reflects 67% along a, 60% along b and 67% along c, a contrast of 8 points by the unrounded values.", "The absorption of a small sphere of it in water has no strong, clear peak between 0.5 and 5 eV, but rises to 82 μm² per μm³ by 5 eV. The sphere's plasmon needs ε₁ near −3.5 and a small ε₂.", "From 0.57 eV to 0.91 eV, ε₁ is negative for one polarisation and positive for another, and that is the widest of several such stretches. But to count as hyperbolic it has to be larger in size than ε₂ in both, and no such range is 0.05 eV wide. Within that stretch it comes nearest at 0.72 eV, where ε is −3.1 + 35i along a, −9.1 + 22i along b and 9.5 + 22i along c."]}, "run_times": {"this_property": ["r²SCAN single point with independent-particle optics (12 atoms, 224 k-points, 98 empty bands): 39 min on 4 vCPUs (AMD EPYC)."]}}